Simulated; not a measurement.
{"formula": "Ti2PdZn", "space_group": "I4/mmm", "property": "magnetic ground state among collinear orders", "method": {"name": "r²SCAN", "program": "dft", "known_error": "On metals with no moment on V to Ni or in an f shell in our tests, it told rightly whether a magnet has a net moment or is an antiferromagnet in 4 of 7, gave moments to 7 of 18 that have no magnetic order, and made weak magnets' moments several times too large. Its competing phases and elements may have used any of our builds. Put on one zero, their energies agreed within 0.13 meV per atom in nine of ten, but about one magnetic run in fifty ended in another state."}, "notes": ["The moments are spins alone, and a site's is that within a sphere whose radius is about 0.4 of its atom's shortest bond.", "r²SCAN can give a metal moments that are too large, or that the real one lacks, and can choose the wrong order."], "caution": "Some of these results are doubtful; see the notes after them.", "structure": {"cell": {"a": 3.931, "c": 7.992}, "sites": [["Ti", "4d", 0, 0.5, 0.25], ["Pd", "2a", 0, 0, 0], ["Zn", "2b", 0, 0, 0.5]], "relaxed_in": "r²SCAN", "starting_structure": "a calculated one from the Open Quantum Materials Database"}, "values": {"magnetic_order": "antiferromagnetic", "kind_of_order_is_decided_in_this_method": true, "net_moment_μB_per_formula_unit": 0.0, "site_moments_μB": {"Ti": [0.72, -0.72]}, "list_of_orders": [{"order": "the ground state's order (spins opposed in none of the Ti–Ti pairs at 2.78 Å and all at 4.00 Å)", "energy_meV_per_magnetic_atom": -8.4}, {"order": "spins opposed in none of the Ti–Ti pairs at 2.78 Å and half at 4.00 Å", "energy_meV_per_magnetic_atom": -3.2}, {"order": "parallel spins", "energy_meV_per_magnetic_atom": 0}, {"order": "spins opposed in half of the Ti–Ti pairs at 2.78 Å and half at 4.00 Å", "energy_meV_per_magnetic_atom": 18.7}]}, "ground_state": {"method": "r²SCAN", "program": "dft", "energy_above_hull_meV_per_atom": 50}, "notes_on_the_results": {"notes": ["By their coarse meshes of k-points, the list's energies can be several meV off.", "Spins are parallel out to 3.93 Å, and opposed in all of the Ti–Ti pairs at 4.00 Å and in all at 4.87 Å. The spins form alternating (001) layers, 4.0 Å apart.", "This is the lowest state found from ten collinear starts. The list's distances and energies, per Ti, are from rougher runs with fewer k-points, on the structure relaxed from parallel spins. With the full k-points, and relaxed only where that promised a gain, this state lies 7.8 meV per Ti below parallel spins. Relaxing this order promised next to no gain, so its structure is the one to which the parallel start relaxed. The list leaves out further states, from +25 up."]}}